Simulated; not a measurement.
{"formula": "Cr3C2", "space_group": "Pnma", "property": "the elastic constants, and the bulk, shear and Young's moduli", "method": {"name": "small strains, starting from the crystal as relaxed in rev-vdW-DF2", "program": "VASP 6.6.1", "run_in": "rev-vdW-DF2", "as_run": ["VASP strained the relaxed crystal, in rev-vdW-DF2."], "in_general": "The cell is strained slightly along each independent direction, its atoms are relaxed, and the elastic constants are read from the stresses, in the ground state's own method and magnetic order. The moduli are Hill's means for a dense polycrystal at 0 K. They say how a perfect crystal gives at first, and nothing of when it yields or breaks. Our DFT code, VASP or ABINIT gives the forces and stresses, and our own scripts fit the constants to them. Outside our DFT code they also relax the atoms, and they correct VASP's stress for its cutoff."}, "notes": ["VASP strained the relaxed crystal, in rev-vdW-DF2."], "structure": {"cell": {"a": 5.457, "b": 2.781, "c": 11.41}, "sites": [["Cr", "4c", 0.0141, 0.25, 0.097], ["Cr", "4c", 0.1872, 0.25, 0.7263], ["Cr", "4c", 0.3679, 0.25, 0.9315], ["C", "4c", 0.0964, 0.25, 0.2971], ["C", "4c", 0.2393, 0.25, 0.5483]], "relaxed_in": "rev-vdW-DF2", "starting_structure": "a measured one from the Crystallography Open Database"}, "values": {"bulk_modulus_in_GPa": 331, "shear_modulus_in_GPa": 174, "Young's_modulus_in_GPa": 444}, "notes_on_the_results": {"notes": ["Elastic constants in GPa (atoms relaxed under strains of about 2%, x along a and y in the plane of a and b): C₁₁ = 497, C₁₂ = 227, C₁₃ = 242, C₂₂ = 576, C₂₃ = 231, C₃₃ = 512, C₄₄ = 236, C₅₅ = 126, C₆₆ = 248.", "A polycrystal, by Hill's mean: bulk modulus 331 GPa, shear modulus 174 GPa, Young's modulus 444 GPa, Poisson's ratio 0.28."]}, "run_times": {"this_calculation": ["The learned potential PET-OMat, finite-difference Hessian to precondition DFT's relaxation, 6 runs (20 atoms): 11 s each on 4 vCPUs (AMD EPYC), summing to 66 s.", "VASP, rev-vdW-DF2 relaxation in a fixed cell for the elastic constants, 6 runs (20 atoms, 1,155 k-points): from 62 min (3 steps) to 3.9 h (9 steps) on 32 vCPUs, summing to 12 h.", "Together these used 393 vCPU-hours."]}}